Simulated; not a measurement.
{"material": "amorphous Lu₀.₉Si₀.₁O₁.₅₅ on GaN", "family": "amorphous insulators on GaN and silicon carbide", "design": {"channel": "GaN", "host": "Lu", "guest": "Si", "share": 0.1, "nitrogen": 0}, "what": "one cell of amorphous Lu₀.₉Si₀.₁O₁.₅₅", "formula": "Lu36O62Si4", "method": "Quenched from the melt with the learned potential PET-MAD, which also gave the vibrations, and relaxed with its cell in r²SCAN (our DFT code). The gap with vibrations is from one snapshot, so its difference from the gap at rest is noisy. A gap is at Γ. It passes over one filled level for every 20 anions, and up to as many empty ones that are spread over fewer than ten atoms. The optical permittivity is from r²SCAN in VASP.", "check_against_measurements": {"summary": "Barriers for holes were compared with 18 photoemission values from three groups, mostly of simple oxides on GaN. A change of insulator within one group's values was 0.63 eV off, against 1.03 eV for predicting no change, but among the metal oxides alone it was hardly better than predicting no change. Barriers for electrons failed the same check (1.6 eV off, no better than no change), and oxynitrides, the interface's own dipole and the other properties are unchecked.", "properties": {"barrier for holes": {"bar": "missed, with an error in a change of 0.63 eV, where 0.5 was allowed and predicting no change gives 1.03", "least_change_taken_as_resolved": "0.65 eV"}}, "failed": {"barrier for electrons": "an error in a change of 1.63 eV, against a bar of 0.50 and 1.60 for predicting no change"}}, "known_limit": "Against 12 measured cases on GaN and SiC, ten of this method's conduction edges were within about 0.8 eV, as often high as low. MgO's was about 3 eV too low, and that of an oxide of Al and Ti 1.5 eV too high. So a change in the barrier for electrons between insulators was no better than predicting none.", "caveats": ["By our own rule, a cell is partly crystallised if its cations' strongest Bragg peak is over half a perfect crystal's. Glassy ones have 0.15 to 0.4 of it, and some lie between.", "The hybrid's gaps of these glasses can miss those of real films by about 2 eV either way. Silica's is 9.9 eV against a measured 8.9 (Afanas'ev and Stesmans, 2000), and MgO's barriers on GaN are 2.3 eV for holes and 0.1 for electrons, against a measured 1.2 and 2.8 (Supardan and colleagues, 2019)."], "quench_ps": 13.8, "partly_crystallised": false, "density_g_cm3": 8.475, "optical_permittivity_zz": 3.491, "gap_ev": {"r2scan": 3.744, "hse06": 4.896, "dielectric_dependent_pbe0": 5.967, "dielectric_dependent_pbe0_with_vibrations": 5.637}, "cations": {"Lu": {"anions_around": 6.083, "median_bond_angstrom": 2.227}, "Si": {"anions_around": 4.0, "median_bond_angstrom": 1.635}}, "largest_force_left_ev_angstrom": 0.024, "structure_from_learned_potential": {"lattice_angstrom": [[11.309, 0.0, 0.0], [0.0, 11.309, 0.0], [0.0, 0.0, 11.309]], "sites_fractional": [["O", 0.0545, 0.8999, 0.9212], ["Lu", 0.0632, 0.4838, 0.7412], ["Lu", 0.5654, 0.6977, 0.1947], ["O", 0.3356, 0.714, 0.2207], ["Lu", 0.9144, 0.3683, 0.4935], ["O", 0.2108, 0.1504, 0.6033], ["O", 0.5377, 0.2926, 0.9863], ["Lu", 0.3875, 0.7946, 0.3977], ["O", 0.9106, 0.5917, 0.0509], ["O", 0.8035, 0.255, 0.5988], ["Lu", 0.7036, 0.1721, 0.4504], ["O", 0.5105, 0.1394, 0.3696], ["O", 0.2107, 0.7241, 0.9798], ["O", 0.2433, 0.892, 0.7949], ["Lu", 0.9158, 0.0573, 0.2837], ["Lu", 0.092, 0.5324, 0.3572], ["O", 0.9073, 0.4818, 0.314], ["O", 0.3052, 0.1583, 0.8208], ["Lu", 0.0104, 0.0693, 0.03], ["O", 0.7593, 0.9026, 0.8488], ["O", 0.3962, 0.2917, 0.5122], ["Lu", 0.8596, 0.3304, 0.2118], ["O", 0.4306, 0.3456, 0.2764], ["Si", 0.9226, 0.9762, 0.5755], ["O", 0.9719, 0.0435, 0.692], ["O", 0.0033, 0.005, 0.4589], ["O", 0.281, 0.1822, 0.3476], ["O", 0.3855, 0.4498, 0.9093], ["O", 0.7431, 0.005, 0.3382], ["O", 0.7479, 0.1636, 0.831], ["Lu", 0.2406, 0.3199, 0.9014], ["Lu", 0.5866, 0.3886, 0.1574], ["Lu", 0.2103, 0.0362, 0.4521], ["O", 0.6469, 0.353, 0.4391], ["O", 0.0343, 0.3186, 0.6332], ["O", 0.2405, 0.8923, 0.3463], ["O", 0.0555, 0.9751, 0.1871], ["Lu", 0.406, 0.8535, 0.6892], ["O", 0.2629, 0.9424, 0.0223], ["Lu", 0.4006, 0.6394, 0.9643], ["Si", 0.5094, 0.384, 0.8763], ["O", 0.0053, 0.2185, 0.1579], ["O", 0.5473, 0.8662, 0.3211], ["O", 0.2776, 0.2168, 0.0563], ["O", 0.0243, 0.5365, 0.533], ["Lu", 0.1793, 0.2778, 0.2105], ["Lu", 0.8538, 0.6515, 0.2247], ["O", 0.5671, 0.0379, 0.0509], ["Lu", 0.4138, 0.1508, 0.6571], ["Lu", 0.1793, 0.8313, 0.1903], ["Lu", 0.1509, 0.0666, 0.7571], ["O", 0.548, 0.5282, 0.5993], ["Lu", 0.705, 0.1838, 0.0098], ["Lu", 0.6573, 0.5387, 0.429], ["O", 0.0564, 0.6847, 0.2301], ["Lu", 0.8913, 0.6472, 0.5925], ["O", 0.7359, 0.7836, 0.1581], ["O", 0.7622, 0.3672, 0.0491], ["Lu", 0.642, 0.3543, 0.6342], ["Lu", 0.6118, 0.6519, 0.7246], ["O", 0.2425, 0.4358, 0.6915], ["O", 0.4961, 0.6257, 0.3698], ["O", 0.7797, 0.4987, 0.5774], ["O", 0.9191, 0.8372, 0.6137], ["Lu", 0.3926, 0.0788, 0.9662], ["Lu", 0.5914, 0.0392, 0.2394], ["O", 0.5348, 0.762, 0.0143], ["O", 0.8701, 0.2225, 0.3661], ["Lu", 0.6795, 0.8838, 0.0113], ["O", 0.1206, 0.4584, 0.9224], ["Lu", 0.3588, 0.5298, 0.2712], ["Lu", 0.9096, 0.2321, 0.7541], ["Si", 0.1948, 0.8591, 0.9252], ["Lu", 0.6699, 0.0249, 0.7282], ["Lu", 0.1993, 0.3303, 0.5365], ["Lu", 0.0953, 0.5797, 0.0556], ["O", 0.8302, 0.0504, 0.0783], ["O", 0.781, 0.0045, 0.56], ["O", 0.435, 0.6789, 0.7828], ["O", 0.0631, 0.1786, 0.8779], ["Lu", 0.3608, 0.5555, 0.602], ["O", 0.4946, 0.3102, 0.7556], ["O", 0.1873, 0.4693, 0.1859], ["Lu", 0.9177, 0.8079, 0.807], ["O", 0.6143, 0.4833, 0.8523], ["O", 0.3352, 0.7319, 0.5633], ["O", 0.0906, 0.3408, 0.3807], ["O", 0.2675, 0.5065, 0.4392], ["Lu", 0.8002, 0.5103, 0.9198], ["O", 0.5961, 0.8205, 0.6215], ["O", 0.7866, 0.6637, 0.7896], ["O", 0.8966, 0.4096, 0.8089], ["O", 0.4742, 0.5401, 0.1154], ["Si", 0.4132, 0.2435, 0.378], ["O", 0.3639, 0.9805, 0.5518], ["O", 0.0156, 0.661, 0.7499], ["Lu", 0.6879, 0.8583, 0.4553], ["O", 0.4886, 0.0099, 0.792], ["O", 0.6786, 0.22, 0.2065], ["O", 0.5939, 0.1552, 0.6068], ["O", 0.7827, 0.7008, 0.4238], ["O", 0.6858, 0.5415, 0.2318]]}, "structure_after_r2scan": {"lattice_angstrom": [[11.516, -0.147, 0.187], [-0.147, 11.16, 0.223], [0.187, 0.223, 11.296]], "sites_fractional": [["O", 0.0528, 0.8978, 0.9248], ["Lu", 0.0665, 0.4802, 0.7348], ["Lu", 0.5763, 0.7037, 0.2051], ["O", 0.3381, 0.7171, 0.2159], ["Lu", 0.9156, 0.3644, 0.4909], ["O", 0.2087, 0.1384, 0.6016], ["O", 0.5381, 0.3037, 0.9938], ["Lu", 0.3856, 0.7906, 0.4047], ["O", 0.9118, 0.5933, 0.0434], ["O", 0.8029, 0.2472, 0.5975], ["Lu", 0.6976, 0.1751, 0.4499], ["O", 0.5062, 0.1371, 0.3694], ["O", 0.2091, 0.7233, 0.9827], ["O", 0.2361, 0.8904, 0.7914], ["Lu", 0.9225, 0.0623, 0.2972], ["Lu", 0.0924, 0.5313, 0.3504], ["O", 0.9124, 0.4804, 0.3072], ["O", 0.2966, 0.1578, 0.8192], ["Lu", 0.9985, 0.0651, 0.0326], ["O", 0.7577, 0.8978, 0.8454], ["O", 0.39, 0.2908, 0.5072], ["Lu", 0.8613, 0.3326, 0.2047], ["O", 0.4336, 0.3464, 0.2724], ["Si", 0.9206, 0.976, 0.5775], ["O", 0.9655, 0.0309, 0.6996], ["O", 0.0055, 0.0149, 0.463], ["O", 0.2809, 0.1782, 0.3432], ["O", 0.3971, 0.4701, 0.9122], ["O", 0.745, 0.0082, 0.3366], ["O", 0.7305, 0.1684, 0.8242], ["Lu", 0.2608, 0.3368, 0.8838], ["Lu", 0.5931, 0.3954, 0.1606], ["Lu", 0.2128, 0.0263, 0.4535], ["O", 0.6394, 0.3518, 0.4478], ["O", 0.0329, 0.311, 0.6312], ["O", 0.2277, 0.8708, 0.3605], ["O", 0.0512, 0.9718, 0.1923], ["Lu", 0.4026, 0.8503, 0.6943], ["O", 0.2596, 0.9424, 0.0188], ["Lu", 0.4053, 0.6623, 0.9891], ["Si", 0.5126, 0.3944, 0.8804], ["O", 0.0031, 0.2145, 0.1593], ["O", 0.5498, 0.863, 0.3283], ["O", 0.2788, 0.223, 0.0483], ["O", 0.0255, 0.5373, 0.5304], ["Lu", 0.1788, 0.2756, 0.2025], ["Lu", 0.8591, 0.6525, 0.2181], ["O", 0.5647, 0.0488, 0.052], ["Lu", 0.4082, 0.1486, 0.6567], ["Lu", 0.1784, 0.8306, 0.1937], ["Lu", 0.1429, 0.0657, 0.7641], ["O", 0.5567, 0.5296, 0.6076], ["Lu", 0.6995, 0.1953, 0.0043], ["Lu", 0.6576, 0.5371, 0.4345], ["O", 0.0567, 0.6816, 0.2207], ["Lu", 0.8886, 0.6414, 0.593], ["O", 0.7452, 0.788, 0.1573], ["O", 0.7635, 0.3757, 0.0454], ["Lu", 0.6499, 0.3486, 0.6474], ["Lu", 0.6084, 0.6601, 0.7288], ["O", 0.2466, 0.424, 0.6871], ["O", 0.4876, 0.6149, 0.3788], ["O", 0.7839, 0.488, 0.5707], ["O", 0.9229, 0.8329, 0.6065], ["Lu", 0.3908, 0.0841, 0.9652], ["Lu", 0.5951, 0.0441, 0.2397], ["O", 0.538, 0.7834, 0.0378], ["O", 0.8649, 0.2272, 0.3648], ["Lu", 0.6892, 0.8994, 0.0157], ["O", 0.1247, 0.4521, 0.9158], ["Lu", 0.3584, 0.5288, 0.2643], ["Lu", 0.9043, 0.2234, 0.7546], ["Si", 0.1904, 0.8587, 0.9259], ["Lu", 0.6591, 0.018, 0.7271], ["Lu", 0.1927, 0.32, 0.5305], ["Lu", 0.0936, 0.5746, 0.0457], ["O", 0.8181, 0.0528, 0.0654], ["O", 0.7828, 0.0028, 0.5614], ["O", 0.4554, 0.709, 0.8149], ["O", 0.0449, 0.1709, 0.8774], ["Lu", 0.3742, 0.5302, 0.5758], ["O", 0.4854, 0.3142, 0.7663], ["O", 0.1907, 0.4703, 0.1787], ["Lu", 0.9183, 0.8116, 0.8007], ["O", 0.6264, 0.4815, 0.8451], ["O", 0.3521, 0.7127, 0.5761], ["O", 0.0904, 0.3348, 0.376], ["O", 0.2621, 0.5001, 0.43], ["Lu", 0.8094, 0.515, 0.907], ["O", 0.5945, 0.8345, 0.626], ["O", 0.7854, 0.6661, 0.7726], ["O", 0.8996, 0.4041, 0.804], ["O", 0.4881, 0.5486, 0.1195], ["Si", 0.4108, 0.2405, 0.3745], ["O", 0.3638, 0.9718, 0.5445], ["O", 0.0076, 0.654, 0.7587], ["Lu", 0.6895, 0.8592, 0.458], ["O", 0.4779, 0.0103, 0.7923], ["O", 0.6814, 0.2243, 0.2098], ["O", 0.5883, 0.1553, 0.6103], ["O", 0.7806, 0.7021, 0.4281], ["O", 0.6916, 0.5439, 0.2379]]}, "run_times": ["r²SCAN and HSE06 on the channel's crystal in our DFT code (4 atoms): 11 s on 16 vCPUs (Intel Xeon).", "melt, quench and vibrations of the glass with PET-MAD, 6 runs (102 atoms): 2,100 to 2,197 s each on 4 vCPUs (AMD EPYC).", "r²SCAN relaxation of the glass in our DFT code, 6 runs (102 atoms): 210 to 1,377 s each on 16 vCPUs (AMD EPYC, Intel Xeon).", "levels of the glass in our DFT code, once with HSE06 and twice with dielectric-dependent PBE0, 6 runs (102 atoms): 785 to 1,165 s each on 16 vCPUs (AMD EPYC, Intel Xeon).", "melt and quench of the insulator on the channel with PET-MAD, 10 runs (279 atoms): 809 to 3,056 s each on 16 vCPUs (AMD EPYC, Intel Xeon).", "r²SCAN relaxation of the stack in our DFT code, 10 runs (369 atoms): 458 to 1,042 s each on 16 vCPUs (Intel Xeon)."]}